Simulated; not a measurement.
{"formula": "Ba3Ag4In4", "space_group": "Immm", "property": "optical response and colour of a metal", "method": {"name": "r²SCAN", "program": "dft", "known_error": "In our tests on 21 metals, its reflectance near 633 nm missed the measured one by 4 percentage points in the median, but by 19 to 28 in copper, TiN and AuAl₂, and in an earlier test by 38 in VN."}, "notes": ["The spectrum is that of independent particles, without local fields or spin–orbit coupling. The free electrons' damping isn't calculated, but taken as 0.1 eV. The transitions between bands are smeared by 0.1 eV, and their lifetimes, which would smooth peaks and dips, are left out.", "A reflectance is a flat surface's at normal incidence, and the colour is that of its mirror reflection in daylight. They and ε are means over polarisations. The film is free-standing and has that mean ε, and the sunlight is AM1.5G. The sphere is far smaller than the wavelength, and a value for a range is a mean over photon energy.", "r²SCAN puts the filled d bands of Ag too high, so any transitions from them begin too low, in a true metal by some tenths of an eV.", "The lowest plasmon is taken as the first energy at which ε₁ rises through zero with an ε₂ under 2, or under 5 if that zero is sharp. The strongest peak of energy loss can lie far higher. Over 8 eV ε₁ often grazes zero, so the plasmon can be many eV wide, and another zero could have counted. Its energy hasn't been tested against measurement."], "structure": {"cell": {"a": 4.657, "b": 4.826, "c": 29.339}, "sites": [["Ba", "2a", 0, 0, 0], ["Ba", "4j", 0.5, 0, 0.3507], ["Ag", "4i", 0, 0, 0.4517], ["Ag", "4j", 0.5, 0, 0.1941], ["In", "4i", 0, 0, 0.2508], ["In", "4j", 0.5, 0, 0.0978]], "relaxed_in": "r²SCAN", "starting_structure": "a calculated one from the Alexandria database"}, "values": {"unscreened_plasma_energy_of_free_electrons_eV": 3.88, "least_unscreened_plasma_energy_over_polarisations_eV": 3.09, "polarisation_of_plasmon_and_onset": "along a", "lowest_plasmon_eV": 9.1, "interband_onset_eV": null, "reflectance_percent": {"450 nm": 46, "550 nm": 65, "633 nm": 70, "650 nm": 70}, "permittivity_at_633_nm": {"ε1": -10, "ε2": 8.2}, "interband_ε2": {"0.5 eV": 82, "0.75 eV": 47, "1 eV": 32, "1.25 eV": 25, "1.5 eV": 17, "2 eV": 7.6, "3 eV": 4.7, "5 eV": 4.4}, "plasmonic_quality_−ε1/ε2_at_633_nm": 1.3, "colour_CIELAB": {"L*": 84, "a*": -1, "b*": 17, "C*": 17}, "sunlight_absorbed_by_an_opaque_piece_percent": 33, "daylight_through_a_10_nm_film_percent": 49, "width_of_hyperbolic_range_eV": 0.0, "absorption_of_a_small_sphere_in_water_um2_per_um3": {"400 to 700 nm": 39, "700 to 1350 nm": 5.3}, "mean_interband_ε2_from_800_to_2500_nm": 37}, "ground_state": {"method": "r²SCAN", "program": "dft", "energy_above_hull_meV_per_atom": 67, "magnetic_order": "none"}, "notes_on_the_results": {"notes": ["The free electrons' plasma energy is 3.88 eV (4.3 along a, 4.1 along b and 3.1 along c). The plasmon is given for light polarised along a, where the crystal conducts best. With the transitions between bands, the lowest plasmon lies at 9.10 eV, where that polarisation's ε₁ rises through zero and ε₂, with the free electrons' part, is 1.1.", "Up to 8 eV, the mean ε₂ of the transitions between bands has a local peak of 6.2 at 3.6 eV. For light polarised along a, the ε₂ of the transitions between bands is already over 1 at 0.3 eV, the lowest energy that is looked at, so no onset is given. A clear window, in which it stays under 1 just above the plasmon, is looked for only where the plasmon lies under 5 eV.", "At 633 nm, by axis, ε is −5.4 + 9.1i along a, −15 + 9.0i along b and −10 + 6.4i along c. Depending on the polarisation, it reflects 56% along a, 79% along b and 75% along c, a contrast of 22 points by the unrounded values.", "Between 0.5 and 5 eV, a small sphere of it in water absorbs with its most prominent peak at 2.88 eV, where its cross-section for each volume is 59 μm² per μm³ and ε is −3.8 + 3.4i for the polarisation that absorbs most. By 5 eV that cross-section has risen further, to 88. The sphere's plasmon needs ε₁ near −3.5 and a small ε₂.", "From 2.70 eV to 3.59 eV, ε₁ is negative for one polarisation and positive for another, and that is the widest of several such stretches. But to count as hyperbolic it has to be larger in size than ε₂ in both, and no such range is 0.05 eV wide. Within that stretch it comes nearest at 3.04 eV, where ε is −0.80 + 5.4i along a, −2.5 + 3.6i along b and 2.0 + 5.9i along c."]}, "run_times": {"this_property": ["r²SCAN single point with independent-particle optics (11 atoms, 200 k-points, 187 bands, k·p interpolation between the k-points): 3.5 min on 4 vCPUs (AMD EPYC)."]}}